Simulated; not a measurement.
{"formula": "Tl3AmSe3", "space_group": "P2_1/m", "property": "Bader charges", "method": {"name": "r²SCAN+rVV10, with Bader's analysis of the density", "program": "our DFT code", "known_error": "In our tests on over 100 crystals, our DFT code's and VASP's mean charges of an element differed by 0.01 e in the median, and by about 0.3 e at most, in perchlorates, where our DFT code's match a calculation with all the electrons."}, "notes": ["Sites are numbered by element in the order of the structure's list, and are given only where an element's atoms differ by 0.05 e or more.", "A Bader charge is not an oxidation state: in a salt it's usually smaller, and in an alloy it also counts how the atoms share the space.", "Our own script averages the atoms' charges, and gives any maximum of the density on a bond between two like atoms of a non-metal or metalloid to those atoms.", "Electrons between the atoms, as in an electride, count as an atom's unless the density has a maximum there.", "The values leave out spin–orbit coupling.", "The remaining notes are on the crystal's structure and ground state.", "Nearly all the compounds of Am from which the hull is built are copies of like elements' compounds, so a missing competing phase is likelier than usual.", "A partly filled 5f shell has several states in r²SCAN, and a calculation can end in one that is up to 0.1 eV per atom above the lowest, with another gap and another ranking of the magnetic orders. In our tests against measurement, r²SCAN bound trivalent americium too weakly, by about 0.8 eV for each Am atom, and tetravalent by 0.4. So it can make americium divalent where it really isn't.", "The ground state's moments on americium are the spins alone, without the orbital moments that spin–orbit coupling brings. In trivalent americium, the usual kind, the orbital moment cancels the spin, so americium may really have no moment.", "r²SCAN puts the filled 5f levels of americium too high and the empty ones too low, which can close a gap, and then makes its magnetic order unreliable.", "r²SCAN+rVV10 can give a metal moments that are too large, or that the real one lacks, and can choose the wrong order."], "caution": "The crystal's structure or ground state is in some doubt; see the notes after the results.", "structure": {"cell": {"a": 8.762, "b": 4.276, "c": 12.159, "beta": 98.86}, "sites": [["Tl", "2e", 0.1005, 0.25, 0.3496], ["Tl", "2e", 0.1867, 0.25, 0.8539], ["Tl", "2e", 0.6753, 0.25, 0.887], ["Am", "2e", 0.61, 0.25, 0.3824], ["Se", "2e", 0.1643, 0.25, 0.6028], ["Se", "2e", 0.5705, 0.25, 0.1422], ["Se", "2e", 0.6172, 0.25, 0.6225]], "relaxed_in": "r²SCAN+rVV10", "starting_structure": "a guess, made by putting other elements into another crystal's structure, with its cell estimated from like compounds, by learned potentials and a fit to DFT's volumes"}, "values": {"mean_charges_e": {"Tl": 0.48, "Am": 1.6, "Se": -1.01}, "charges_of_unlike_sites_e": {"Tl1": 0.51, "Tl2": 0.44, "Tl3": 0.48, "Se1": -1.01, "Se2": -0.95, "Se3": -1.07}, "mean_basin_volumes_Å3": {"Tl": 35.6, "Am": 21.1, "Se": 31.6}}, "ground_state": {"method": "r²SCAN+rVV10", "program": "our DFT code", "energy_above_hull_meV_per_atom": 18, "magnetic_order": "ferromagnetic", "kind_of_order_is_decided_in_this_method": false}, "notes_on_the_results": {"notes": ["The remaining notes are on the crystal's structure and ground state.", "The magnetic order is undecided, since the lowest states are too close to rank with confidence."]}, "run_times": {"this_property": ["Our DFT code, r²SCAN+rVV10 single point with Bader charges (14 atoms, 216 k-points, spin-polarised): 3.4 min on 16 vCPUs (Intel Xeon)."]}}